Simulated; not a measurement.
{"formula": "VRh5Ga4", "space_group": "Cmmm", "property": "magnetic ground state among collinear orders", "method": {"name": "r²SCAN", "program": "dft", "known_error": "On metals of V to Ni other than oxides and halides in our tests, it told rightly whether a magnet has a net moment or is an antiferromagnet in 82 of 96, made strong magnets' net moments 14% too large on average, and gave moments to 13 of 22 that have no magnetic order. Its competing phases and elements may have used any of our builds. Put on one zero, their energies agreed within 0.13 meV per atom in nine of ten, but about one magnetic run in fifty ended in another state."}, "notes": ["The moments are spins alone, and a site's is that within a sphere whose radius is about 0.4 of its atom's shortest bond.", "A label such as V1 counts that element's sites, in the structure's order.", "Moments that are too large can reverse the polarisation's sign, as they do in iron.", "In our tests r²SCAN made most magnetic metals' net moments too large, a few by over half. A weak moment can be several times too large, and even a large one may not be real."], "caution": "Some of these results are doubtful; see the notes after them.", "structure": {"cell": {"a": 11.708, "b": 31.73, "c": 2.925}, "sites": [["V", "4g", 0.1163, 0, 0], ["V", "4g", 0.3813, 0, 0], ["Rh", "4f", 0.25, 0.25, 0.5], ["Rh", "4j", 0, 0.0563, 0.5], ["Rh", "4j", 0, 0.153, 0.5], ["Rh", "4j", 0, 0.2501, 0.5], ["Rh", "4j", 0, 0.3475, 0.5], ["Rh", "4j", 0, 0.4453, 0.5], ["Rh", "8q", 0.2492, 0.4483, 0.5], ["Rh", "8q", 0.2499, 0.3472, 0.5], ["Ga", "8p", 0.1249, 0.201, 0], ["Ga", "8p", 0.1247, 0.2991, 0], ["Ga", "8p", 0.1272, 0.398, 0], ["Ga", "8p", 0.128, 0.1022, 0]], "relaxed_in": "r²SCAN", "starting_structure": "a calculated one from the Alexandria database"}, "values": {"magnetic_order": "ferrimagnetic", "kind_of_order_is_decided_in_this_method": false, "net_moment_μB_per_formula_unit": 0.15, "magnetisation_T": 0.013, "site_moments_μB": {"V1": 1.44, "V2": -1.21}, "spin_polarisation_at_fermi_level_percent": -2, "list_of_orders": [{"order": "spins opposed in 1/4 of the V–V pairs at 2.92 Å and none at 15.93 Å", "energy_meV_per_magnetic_atom": -9.3}, {"order": "the ground state's order (spins opposed in 1/4 of the V–V pairs at 2.92 Å and all at 15.93 Å)", "energy_meV_per_magnetic_atom": -9.2}, {"order": "spins opposed in 1/4 of the V–V pairs at 2.92 Å and half at 15.93 Å", "energy_meV_per_magnetic_atom": -7.7}, {"order": "spins opposed in half of the V–V pairs at 2.92 Å and half at 15.93 Å", "energy_meV_per_magnetic_atom": -7.1}, {"order": "parallel spins", "energy_meV_per_magnetic_atom": 0}, {"order": "spins opposed in all of the V–V pairs at 2.92 Å and none at 15.93 Å", "energy_meV_per_magnetic_atom": 29}]}, "ground_state": {"method": "r²SCAN", "program": "dft", "energy_above_hull_meV_per_atom": 23}, "notes_on_the_results": {"notes": ["Another order lies about as low in the rougher runs, and the net moment is small, so the kind of order isn't decided.", "By their coarse meshes of k-points, the list's energies can be several meV off.", "The polarisation is averaged over about 0.1 eV, and is negative since it favours the minority spin.", "The crystal's structure is within 0.1 Å of space group Pmmm.", "The crystal's relaxation began in space group P4/mmm with 10 atoms in the primitive cell, and didn't keep that symmetry.", "Spins are parallel out to 2.92 Å, and opposed in all of the V1–V2 pairs at 3.10 Å and in none of the V1–V1 pairs at 4.00 Å.", "This is the lowest state found from 12 collinear starts. The list's distances and energies, per V, are from rougher runs with fewer k-points, on the structure to which parallel spins first relaxed. With the two compared states relaxed and with the full k-points, this state lies 8.3 meV per V below parallel spins. The order that is lowest in the list has no final run to set against this one, so the pattern of the opposed spins is in doubt. The list leaves out further states, from −6.8 up.", "Parallel spins gain 15.0 meV per V by a distortion that changes the crystal's symmetry, to which an opposed order led, and the comparison allows for that."]}}